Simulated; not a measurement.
{"formula": "Y3Sc2Al3O12", "space_group": "Ia-3d", "property": "relaxed structure and ground state", "method": {"name": "r²SCAN+D4", "program": "dft", "in_general": "The crystal is relaxed with density functional theory in a plane-wave PAW code, using r²SCAN+D4, with spin. That is r²SCAN, a meta-GGA functional, with the D4 correction for dispersion forces. DFT starts from a learned potential's guess (PET-MAD or PET-OMat) where that lies near the starting structure, and from the starting structure too where the guess goes far. A few collinear magnetic orders are tried wherever a moment survives, and the relaxation keeps the starting symmetry unless such an order lowers it. All this is at 0 K, for perfectly ordered crystals, without zero-point energy, spin–orbit coupling or a Hubbard U. D4 adds an attraction between pairs of atoms, whose strength goes by their elements, their numbers of neighbours and their estimated charges, and a term for triples. For many elements the pairs' strength can change abruptly with the number of neighbours, which put steps of up to 40 meV per atom in the energies of their measured crystals as we scaled the cells. Such steps turned up with Be, Na, Mg, K, Ca, Cr, Mn, Fe, Co, Ni, Rb, Sr, Tc, Ru, Pd, In, Sn, Cs, Ba, Eu, Re, Os, Tl and Pb, though seldom with some of them. Smaller ones, of up to about 7 meV per atom, also turned up with some of the other elements, most often Mo and W."}, "structure": {"cell": {"a": 12.303}, "sites": [["Y", "24c", 0.125, 0, 0.25], ["Sc", "16a", 0, 0, 0], ["Al", "24d", 0.375, 0, 0.25], ["O", "96h", 0.0315, 0.057, 0.6568]], "relaxed_in": "r²SCAN+D4", "starting_structure": "a calculated one from the Materials Project", "before_relaxation": {"space_group": "Ia-3d", "cell": {"a": 12.447}, "sites": [["Y", "24c", 0.125, 0, 0.25], ["Sc", "16a", 0, 0, 0], ["Al", "24d", 0.375, 0, 0.25], ["O", "96h", 0.0313, 0.0565, 0.6568]]}}, "values": {"volume_Å3_per_atom": 11.64, "density_g_per_cm3": 4.49, "formation_energy_eV_per_atom": -3.758, "band_gap_eV": 4.99, "least_direct_gap_eV": 4.99, "magnetic_order": "none"}, "notes_on_the_results": {"notes": ["Relaxed Y₃Sc₂Al₃O₁₂: space group Ia-3d, 80 atoms in the primitive cell, 11.64 Å³ per atom, 4.49 g/cm³", "Neighbours: Y has 8 O (4 at 2.35 and 4 at 2.44 Å). Sc has 6 O at 2.09 Å [ScO₆ octahedron, angles 86 to 94°]. Al has 4 O at 1.77 Å [AlO₄ tetrahedron, angles 99 to 115°]. O has 1 Al at 1.77 Å, 1 Sc at 2.09 Å (Al–O–Sc 126°) and 2 Y at 2.35 and 2.44 Å. The shortest Y–Al distance is 3.08 Å, Y–Sc 3.44 Å, Sc–Al 3.44 Å, Y–Y 3.77 Å and Al–Al 3.77 Å.", "Formation energy: −3.758 eV per atom, from hcp Y (space group P6_3/mmc, ferromagnetic in r²SCAN+D4, unlike the real metal; the moments lower it by about 40 meV per atom), hcp Sc (space group P6_3/mmc, ferromagnetic in r²SCAN+D4, unlike the real metal; the moments lower it by about 40 meV per atom), fcc Al (space group Fm-3m) and O₂ molecules.", "Magnetism: no moments survive from a start with parallel spins.", "Band gap (r²SCAN+D4): 4.99 eV, direct, at Γ."]}, "run_times": {"this_calculation": ["The learned potential PET-MAD, first guess at the structure, which DFT may not use (80 atoms): 20 s on 4 vCPUs (AMD EPYC).", "r²SCAN+D4 single point, 2 runs (80 atoms): 17 s (3×3×3 k-mesh, spin-polarised) and 18 s (4×4×4 k-mesh) on 16 vCPUs (AMD EPYC).", "r²SCAN+D4 relaxation (80 atoms, 3×3×3 k-mesh, 5 steps): 15 s on 16 vCPUs (AMD EPYC).", "r²SCAN+D4 single point with band energies, 2 runs (80 atoms, 3×3×3 k-mesh): 11 s (bands at 2 k-points) and 14 s (bands at 8 k-points) on 16 vCPUs (AMD EPYC).", "Together these used 21 vCPU-minutes."]}}